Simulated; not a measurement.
{"formula": "C10H8N4I4", "space_group": "P-1", "property": "orbital make-up of the electronic states", "method": {"name": "r²SCAN+rVV10, with Löwdin's projections of the states", "program": "our DFT code", "known_error": "In our tests on 61 crystals, our DFT code and VASP agreed within 0.05 eV on a centre and 1 point on a share nine times in ten, but another choice of orbitals often changes a share by 10 to 60% of itself, and typically moves a centre by 0.1 eV, or by 0.3 for an early metal's d and 0.7 for a metal's p."}, "notes": ["Our DFT code projects the states on free atoms' orbitals, made orthogonal by Löwdin's method, and our own script averages over energy, so counts and shares are approximate.", "A shell's centre is the mean energy of the middle 80% of its filled states, over all its element's atoms, and its marks are the means around their 10% and 90% points. Its count includes its share of the bonds, so a formally empty shell has one too.", "Energies are from the valence-band top, and states are counted down to −12 eV. A shell may have gaps between its marks, so its centre is a mean and needn't be a level. Weight in a distant band can pull a mark far out, and the centre too.", "The shares of the highest filled and the lowest empty state are means over any states that are degenerate with them. Those within 0.3 eV can differ, since a flatter band nearby can outweigh that state.", "The rest of the states lies in shells that aren't named, such as most elements' outer s, or in no orbital, as between the atoms.", "These states are calculated without spin–orbit coupling, which would split I 5p.", "The remaining notes are on the crystal's structure and ground state.", "With spin–orbit coupling a gap in r²SCAN+rVV10 is usually too narrow, so it needn't be nearer the real one than the gap without."], "caution": "Some of these results are doubtful; see the notes after them.", "structure": {"cell": {"a": 6.541, "b": 7.204, "c": 8.904, "alpha": 68.2, "beta": 84.04, "gamma": 81.78}, "sites": [["C", "2i", 0.0528, 0.3072, 0.2327], ["C", "2i", 0.0854, 0.6994, 0.5144], ["C", "2i", 0.0932, 0.192, 0.5584], ["C", "2i", 0.2354, 0.1978, 0.2957], ["C", "2i", 0.2556, 0.1398, 0.4622], ["H", "2i", 0.0272, 0.3554, 0.105], ["H", "2i", 0.1071, 0.148, 0.6875], ["H", "2i", 0.2172, 0.6556, 0.4453], ["H", "2i", 0.3593, 0.1593, 0.2182], ["N", "2i", 0.1025, 0.6431, 0.6737], ["N", "2i", 0.4341, 0.0327, 0.5433], ["I", "2i", 0.2472, 0.8284, 0.0569], ["I", "2i", 0.4012, 0.429, 0.7964]], "relaxed_in": "r²SCAN+rVV10", "starting_structure": "a measured one from the Crystallography Open Database"}, "values": {"filled_shells": {"C 2p": {"electrons_per_atom": 2.7, "centre_eV": -5.64, "lower_mark_eV": -10.2, "upper_mark_eV": -1.8}, "H 1s": {"electrons_per_atom": 0.7, "centre_eV": -6.49, "lower_mark_eV": -10.7, "upper_mark_eV": -4.0}, "N 2p": {"electrons_per_atom": 3.3, "centre_eV": -5.06, "lower_mark_eV": -10.1, "upper_mark_eV": -0.9}, "I 5p": {"electrons_per_atom": 5.0, "centre_eV": -1.34, "lower_mark_eV": -3.7, "upper_mark_eV": -0.2}}, "shares_within_0.3_eV_of_the_valence_band_top_percent": {"I 5p": 93, "C 2p": 3, "N 2p": 3, "the rest": 1}, "shares_within_0.3_eV_of_the_conduction_band_bottom_percent": {"N 2p": 59, "C 2p": 36, "I 5p": 3, "the rest": 2}, "shares_of_the_highest_filled_state_percent": {"I 5p": 96, "C 2p": 2, "N 2p": 1, "the rest": 1}, "shares_of_the_lowest_empty_state_percent": {"N 2p": 59, "C 2p": 35, "I 5p": 4, "the rest": 2}}, "ground_state": {"method": "r²SCAN+rVV10", "program": "our DFT code", "energy_above_hull_meV_per_atom": 314, "magnetic_order": "none"}, "notes_on_the_results": {"notes": ["What a shell has below the lowest energy that is counted, as in the 2s bands of N, O and F, is left out, so its count can be short. That limit may run through a band here, so the marks and centres of C 2p, H 1s and N 2p may depend on it.", "The remaining notes are on the crystal's structure and ground state.", "Its volume ends 6% smaller than in the measured structure from which it began. The calculation leaves out thermal and zero-point expansion.", "In our tests on crystals of molecules, so narrow a gap in r²SCAN+rVV10 was typically 25 to 40% narrower than HSE06's, which may itself be too narrow."]}, "run_times": {"this_property": ["Our DFT code, r²SCAN+rVV10 single point with density of states (26 atoms, 48 k-points, 567-point k-mesh for the density of states): 77 s on 16 vCPUs (AMD EPYC)."]}}